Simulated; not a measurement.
{"formula": "Ag2GaAlS4", "space_group": "I-4", "property": "point defect", "of": {"defect": "Al vacancy"}, "method": {"name": "HSE06 supercell at one k-point, with the atoms held where r²SCAN left them after a search in PBEsol, and corrected for its size", "program": "VASP 6.6.1, with our DFT code for the band gap and the permittivities, and pydefect 0.10.1 for the correction", "known_error": "This sort of defect wasn't checked systematically, but donors' levels deeper than 0.1 eV were 0.3 eV from measured ones on average, and anion vacancies' 0.5 eV."}, "notes": ["Charges from +3 to −3 were calculated, in a supercell of 48 atoms whose images lie 10.5 Å apart. There, at one mean-value k-point, away from Γ, VASP relaxed 39 defect structures with PBEsol, and then, with r²SCAN, the best at each charge that the defect held. A relaxation stops, often at its first step in the second functional, once it is predicted to gain under 4 meV more in the first or 8 meV in the second, and that gain is counted. One that runs out of steps may have up to 50 meV left. The size correction (after Kumagai and Oba) uses a static permittivity of 8.2 to 8.3 by axis.", "Only the nearest neighbours are listed, so longer bonds may be left out.", "The remaining notes are on the crystal's structure and ground state.", "r²SCAN puts Cu's and Ag's filled d levels too high, so such a compound's gap is typically 0.6 to 1.1 eV too narrow, and can close."], "caution": "Some of these results are doubtful; see the notes after them.", "values": {"host_band_gap_eV": 2.71, "stable_charges": null, "transition_levels": [{"charges": "+2/+1", "above_valence_band_eV": 0.02, "below_conduction_band_eV": 2.69}, {"charges": "+1/-1", "above_valence_band_eV": 1.03, "below_conduction_band_eV": 1.68}, {"charges": "-1/-3", "above_valence_band_eV": null, "below_conduction_band_eV": null}]}, "structure": {"cell": {"a": 5.745, "c": 10.36}, "sites": [["Ag", "2a", 0, 0, 0], ["Ag", "2c", 0, 0.5, 0.25], ["Ga", "2b", 0, 0, 0.5], ["Al", "2d", 0, 0.5, 0.75], ["S", "8g", 0.2078, 0.2514, 0.6262]], "relaxed_in": "r²SCAN", "starting_structure": "a calculated one from the Open Quantum Materials Database"}, "ground_state": {"method": "r²SCAN", "program": "our DFT code", "energy_above_hull_meV_per_atom": 1, "magnetic_order": "none"}, "notes_on_the_results": {"notes": ["VASP then ran HSE06 on eight of the defect's structures and on the perfect cell, with the atoms held. Those are the states that were stable in r²SCAN or might become so, and the hybrid hasn't tested any other charge. The valence-band top is the perfect cell's highest level, moved by r²SCAN's step from its k-point to the true top, and the gap of 2.7 eV is HSE06's by our DFT code.", "A hybrid can put a charge's structures and spins in another order than r²SCAN does, and tends to favour bonds between anions. So any other one that r²SCAN had relaxed was to be repeated too, if by r²SCAN's differences of energy it would come within 0.2 eV of being stable in HSE06, or within 0.8 eV where it has more such bonds than r²SCAN's choice. That added two runs, at a charge of +2 and −1. For the charge of −1, a state with one more such bond and no unpaired electron lies 0.68 eV below the first one that HSE06 ran, and takes its place. r²SCAN had put it about as low as its own choice.", "The level (+2/+1) lies 0.02 eV above the valence-band top and 2.69 eV below the conduction-band bottom. (+1/−1) lies 1.03 eV above the valence-band top and 1.68 eV below the conduction-band bottom. It takes more than one electron at once (negative U), and there the charge 0 lies 0.15 eV higher.", "At a charge of −3, its 4 nearest S (at first 2.26 Å away) move about 0.1 Å inwards. At a charge of −1, its 4 nearest S (at first 2.26 Å away) move by up to 0.5 Å inwards, and two S have formed a bond of 2.13 Å. At a charge of +1, one S atom nearby moves 1.9 Å towards the site, and then has 2 S at 2.08 to 2.13 Å. At a charge of +2, with one unpaired electron and 70% of the atoms' spin on one S and two Ag, one S atom nearby moves 1.9 Å towards the site, and then has 2 S at 2.07 to 2.12 Å.", "At a charge of −1 or above, the vacancy's holes can bond the anions around it in many ways. So further starting structures brought those anions together, or moved one towards the empty site. The most promising new structures, if any, were also relaxed in r²SCAN, and count where it finds them clearly lower. A still lower one isn't ruled out. That near the valence-band top, and at so high a charge, (+2/+1) may not lie in the gap at all, given the error of the correction for the cell's size.", "HSE06 often makes so wide a gap too narrow, by a few tenths of an eV or, in the widest, by over 2 eV, so levels may lie further from one edge or both than is given, and one just inside the true gap may be missed.", "Separate calculations, on this crystal or similar ones, suggest that, at a charge of −2, the vacancy may have a lower structure than this search found, in which an atom of another element has left its own site for the empty one. So the values that this is estimated to change most aren't given, and others may be off by some tenths of an eV. The other values and notes are for the structures that were found, which may persist behind a barrier that wasn't calculated."]}, "run_times": {"this_property": ["Our DFT code, r²SCAN single point (8 atoms, 4×4×4 k-mesh): 5 s on 4 vCPUs (Intel Xeon 6975P-C).", "Our DFT code, HSE06 single point with band energies (8 atoms, 4×4×4 k-mesh, bands at 2 k-points): 46 s on 16 vCPUs (AMD EPYC).", "Our DFT code, r²SCAN single point with band energies (8 atoms, 5×5×5 k-mesh, bands at 4 k-points): 10 s on 4 vCPUs (AMD EPYC).", "Our DFT code, r²SCAN DFPT Γ-point phonons, permittivity and Born charges with their ground state (8 atoms, 5×5×5 k-mesh, further k-points of its own for the field's response): 37 s on 16 vCPUs (AMD EPYC).", "pydefect, finite-size charge corrections, 61 runs: 2 to 4 s each on 4 vCPUs, summing to 2.1 min.", "Its runs, timed or not, include those on the perfect crystal, and the semilocal search for the defect's structures."]}}